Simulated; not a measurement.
{"formula": "Zn4MnTe5", "space_group": "P3m1", "property": "Bader charges", "method": {"name": "r²SCAN+rVV10, with Bader's analysis of the density", "program": "our DFT code", "known_error": "In our tests on over 100 crystals, our DFT code's and VASP's mean charges of an element differed by 0.01 e in the median, and by about 0.3 e at most, in perchlorates, where our DFT code's match a calculation with all the electrons."}, "notes": ["Sites are numbered by element in the order of the structure's list, and are given only where an element's atoms differ by 0.05 e or more.", "A Bader charge is not an oxidation state: in a salt it's usually smaller, and in an alloy it also counts how the atoms share the space.", "Our own script averages the atoms' charges, and gives any maximum of the density on a bond between two like atoms of a non-metal or metalloid to those atoms.", "The values leave out spin–orbit coupling.", "The remaining notes are on the crystal's structure and ground state.", "A non-collinear magnetic order, of which none was calculated, may be lower.", "Without a U, the gap in r²SCAN+rVV10 of a compound with moments on an open d shell can be several times too narrow.", "With spin–orbit coupling a gap in r²SCAN+rVV10 is usually too narrow, so it needn't be nearer the real one than the gap without.", "r²SCAN+rVV10 can choose the wrong magnetic order, or give one to a crystal that really has none."], "caution": "The crystal's structure or ground state is in some doubt; see the notes after the results.", "structure": {"cell": {"a": 4.305, "c": 35.714}, "sites": [["Zn", "1a", 0, 0, 0], ["Zn", "1a", 0, 0, 0.1973], ["Zn", "1a", 0, 0, 0.3947], ["Zn", "1a", 0, 0, 0.5921], ["Zn", "1a", 0, 0, 0.7961], ["Zn", "1b", "1/3", "2/3", 0.0986], ["Zn", "1b", "1/3", "2/3", 0.296], ["Zn", "1b", "1/3", "2/3", 0.4934], ["Mn", "1b", "1/3", "2/3", 0.6933], ["Mn", "1b", "1/3", "2/3", 0.8972], ["Te", "1a", 0, 0, 0.1234], ["Te", "1a", 0, 0, 0.3208], ["Te", "1a", 0, 0, 0.5182], ["Te", "1a", 0, 0, 0.7222], ["Te", "1a", 0, 0, 0.9261], ["Te", "1b", "1/3", "2/3", 0.0246], ["Te", "1b", "1/3", "2/3", 0.2221], ["Te", "1b", "1/3", "2/3", 0.4195], ["Te", "1b", "1/3", "2/3", 0.6173], ["Te", "1b", "1/3", "2/3", 0.8212]], "relaxed_in": "r²SCAN+rVV10", "starting_structure": "a calculated one from the Alexandria database"}, "values": {"mean_charges_e": {"Zn": 0.6, "Mn": 0.96, "Te": -0.67}, "charges_of_unlike_sites_e": {"Te1": -0.6, "Te2": -0.6, "Te3": -0.6, "Te4": -0.87, "Te5": -0.87, "Te6": -0.59, "Te7": -0.6, "Te8": -0.6, "Te9": -0.7, "Te10": -0.7}, "mean_basin_volumes_Å3": {"Zn": 16.9, "Mn": 16.9, "Te": 40.5}}, "ground_state": {"method": "r²SCAN+rVV10", "program": "our DFT code", "energy_above_hull_meV_per_atom": 16, "magnetic_order": "antiferromagnetic"}, "notes_on_the_results": {"notes": ["The remaining notes are on the crystal's structure and ground state.", "In its magnetic order, a distortion strains the crystal by up to 0.2% and shifts atoms by up to 0.01 Å, which is averaged out in the structure that is given.", "The ground state's band edges weren't searched for again with spin–orbit coupling, so its gap with that may be too wide."]}, "run_times": {"this_property": ["Our DFT code, r²SCAN+rVV10 single point with Bader charges (40 atoms, 45 k-points, spin-polarised): 3.6 min on 16 vCPUs (Intel Xeon)."]}}